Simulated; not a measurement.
{"formula": "Pd7SnSb2Te2", "space_group": "I4/mmm", "property": "Mössbauer parameters", "of": {"nucleus": "121Sb"}, "method": {"name": "r²SCAN", "program": "dft", "known_error": "In our tests its isomer shifts missed 16 measured ones by 0.5 mm/s on average, and its quadrupole couplings missed 83 measured ones of various elements, three of them Sb's, by 10% in the median."}, "notes": ["The parameters are for atoms at rest. Velocities are for the γ ray of 37.13 keV. The coupling is eQVzz, for the ground level's tabulated quadrupole moment Q of −543 mb (Stone, IAEA, INDC(NDS)-0833, 2021).", "The isomer shift is against InSb, from the density at the nucleus by a straight line that is fitted to the measured shifts of 16 sites. In our tests that line put InSb itself at +0.47 mm/s, and not at zero. How well it ranks similar crystals hasn't been tested.", "Spin–orbit coupling is left out, which can move the gradients at and beside Sn, Sb and Te. In our tests it moved some heavy elements' by next to nothing, and Bi's in Bi₂Se₃ by over half."], "structure": {"cell": {"a": 3.984, "c": 31.144}, "sites": [["Pd", "2a", 0, 0, 0], ["Pd", "4e", 0, 0, 0.2034], ["Pd", "8g", 0, 0.5, 0.0652], ["Sn", "2b", 0, 0, 0.5], ["Sb", "4e", 0, 0, 0.1199], ["Te", "4e", 0, 0, 0.2899]], "relaxed_in": "r²SCAN", "starting_structure": "a calculated one from the Alexandria database"}, "values": {"sites": {"Sb": {"isomer_shift_mm_per_s": -0.24, "quadrupole_coupling_mm_per_s": 8.29, "Vzz_1e21_V_per_m2": -18.9, "asymmetry": 0, "Vzz_axis": "along c (towards a neighbouring Pd)"}}}, "ground_state": {"method": "r²SCAN", "program": "dft", "energy_above_hull_meV_per_atom": 36, "magnetic_order": "none"}, "notes_on_the_results": {"notes": ["By Löwdin's projections, Sb's valence shell holds 1.66 s and 3.26 p electrons, of which the p orbital along the axis of Vzz holds 1.19 electrons, and the two across it 1.03 each on average. These counts move charge from anions to cations, so they compare only between sites with like neighbours, and to about 0.03 electron. In our tests an imbalance of under 0.2 electron followed the gradient poorly. In a few test crystals an s electron was worth about −19 mm/s of shift, and a p electron +1."]}, "run_times": {"this_property": ["r²SCAN single point with electric field gradients (12 atoms, 784 k-points): 21 s on 16 vCPUs (Intel Xeon).", "r²SCAN single point with electric field gradients (12 atoms, 400 k-points): 36 s on 4 vCPUs (Intel Xeon).", "r²SCAN single point (12 atoms, 400 k-points): 59 s on 4 vCPUs (Intel Xeon).", "Together these used 12 vCPU-minutes."]}}